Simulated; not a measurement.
{"material": "amorphous Hf₅₂Si₃₂Sr₁₆ oxide", "nominal_atomic_percent": {"Hf": 18.31, "O": 64.79, "Si": 11.27, "Sr": 5.63}, "how_its_cells_were_made": "The learned potential PET-MAD-S 1.6 cooled 6 melts of about 98 atoms (starting temperature 4000 to 4500 K) at 88 to 98 K/ps, with its pressure corrected to DFT's, to 45% of their starting temperature, and then to 300 K in a few ps. VASP, in r²SCAN+rVV10 without spin, then relaxed each glass's atoms and volume at 0 K. Springs kept the hot anions from pairing. So fast a quench leaves more disorder than a real glass has, and the composition may really crystallise or unmix.", "cell": "Number 6 of 6. One cell's values scatter about the glass's.", "atoms_in_the_cell": {"Hf": 18, "O": 63, "Si": 11, "Sr": 5}, "structure": {"method": "A learned potential's quench, last relaxed in r²SCAN+rVV10 by our DFT code.", "cubic_cell_side_angstrom": 10.946, "positions_angstrom": {"Hf": [[9.37, 5.94, 3.47], [9.07, 9.55, 4.66], [1.95, 10.82, 8.63], [1.4, 3.93, 9.14], [5.5, 3.39, 7.95], [9.29, 2.92, 0.11], [5.1, 0.16, 6.32], [8.88, 6.11, 9.31], [3.38, 1.89, 10.8], [0.63, 8.28, 1.72], [3.8, 9.68, 0.85], [6.39, 1.62, 0.26], [6.16, 4.41, 2.09], [4.69, 1.63, 3.12], [10.05, 9.6, 7.81], [9.42, 10.48, 10.85], [0.97, 7.23, 8.9], [6.53, 9.5, 9.63]], "O": [[3.38, 10.64, 7.22], [6.19, 8.31, 8.06], [5.65, 9.25, 5.69], [2.63, 6.0, 9.42], [8.19, 1.28, 10.41], [1.24, 9.01, 7.96], [4.84, 2.79, 1.29], [0.64, 10.16, 2.88], [9.54, 7.74, 4.2], [7.52, 9.49, 3.38], [4.29, 5.28, 3.08], [4.93, 8.15, 10.48], [6.51, 0.11, 8.15], [2.29, 3.57, 10.9], [8.47, 9.71, 9.2], [0.04, 6.52, 2.29], [5.32, 9.27, 2.12], [10.1, 0.94, 1.28], [6.04, 4.64, 6.49], [4.2, 0.33, 4.57], [0.73, 1.95, 3.08], [8.35, 5.03, 5.11], [2.37, 1.93, 8.97], [10.65, 2.43, 9.51], [0.01, 5.41, 9.45], [1.26, 6.33, 7.03], [0.72, 0.81, 7.27], [4.75, 2.1, 6.79], [7.33, 2.65, 7.97], [5.34, 5.77, 0.7], [10.32, 4.1, 3.77], [8.2, 9.13, 6.49], [10.62, 9.74, 5.9], [3.4, 4.18, 7.99], [5.11, 2.47, 9.8], [7.53, 3.09, 1.24], [10.71, 3.69, 1.25], [5.32, 10.87, 10.64], [9.55, 0.52, 3.85], [1.24, 7.78, 10.82], [9.25, 1.02, 7.58], [6.07, 3.08, 3.59], [6.75, 7.02, 5.71], [3.39, 2.87, 4.04], [9.99, 7.72, 8.59], [7.47, 9.83, 0.65], [7.66, 5.64, 2.53], [7.18, 0.92, 5.9], [5.24, 5.75, 9.08], [6.42, 0.7, 2.19], [3.55, 0.64, 1.68], [3.8, 6.64, 7.01], [7.29, 7.12, 10.21], [1.84, 4.39, 2.76], [8.49, 4.4, 10.13], [2.65, 4.99, 5.24], [8.12, 5.8, 7.61], [9.94, 8.99, 0.98], [0.33, 3.29, 7.34], [10.87, 10.59, 9.46], [2.69, 10.75, 10.45], [2.63, 7.61, 4.9], [2.75, 8.41, 1.94]], "Si": [[7.59, 1.15, 7.46], [3.79, 5.74, 8.33], [2.48, 6.46, 6.0], [6.75, 10.02, 2.1], [0.43, 3.53, 2.7], [10.64, 1.91, 7.93], [5.73, 6.7, 10.4], [3.12, 4.42, 3.79], [6.71, 8.41, 6.57], [7.33, 5.56, 6.22], [10.75, 0.61, 2.75]], "Sr": [[2.43, 2.51, 6.26], [4.92, 7.66, 3.89], [8.26, 2.61, 4.44], [1.93, 9.84, 5.16], [2.73, 5.88, 0.96]]}}, "density": {"method": "The volume that VASP's r²SCAN+rVV10 gave after the learned potential's quench.", "known_error": "It was 4% from the measured density (root mean square) in 45 oxide glasses and dense films.", "g_per_cm3": 6.29}, "thermal_conductivity": {"method": "Calculated by the harmonic theory of Allen and Feldman, in r²SCAN+rVV10 without spin, by our plane-wave PAW DFT code. That relaxed the cell's atoms again at its volume, to 0.003 eV/Å, and found its force constants by perturbation theory, at 500 eV and Γ. They were interpolated to 4×4×4 wavevectors, with the long-ranged forces of the Born charges. A mode's diffusivity sums its couplings to the others by the heat flux, and we gave that sum's delta function a Gaussian's standard deviation of 1.2 meV, which is four spacings of the lower half of the modes. The modes have Bose–Einstein statistics, and the structure is frozen at every temperature. Anharmonicity, the long free paths of sound waves, any electrons' heat and a film's interfaces are left out.", "known_error": "It usually reads low, and it failed its check on films. For about 55 bulk oxide glasses at room temperature, it gave a median 0.8 of the measured value, and 0.65 to 1.1 for eight in ten. About a quarter of those were measured as diffusivities, which we multiplied by our own heat capacities. For 19 oxide and nitride films the median was 0.8 too, but that range was 0.5 to 1.6, and it predicted the changes between one laboratory's films no better than assuming none. In–Zn and In–Ga–Zn oxides read 0.45 to 0.75, and no oxide of Hf or Zr could be checked. Other temperatures are nearly unchecked, and the cold values can be much lower still, as Si₃N₄'s was at 100 K.", "at_300_k_w_per_m_k": 0.622, "along_x_y_and_z_at_300_k_w_per_m_k": [0.605, 0.651, 0.611], "by_temperature_w_per_m_k": {"100 K": 0.341, "150 K": 0.447, "200 K": 0.524, "250 K": 0.58, "300 K": 0.622, "400 K": 0.678, "500 K": 0.71, "600 K": 0.731}}, "dielectric_response": {"method": "Perturbation theory in r²SCAN+rVV10 by our DFT code, on a shifted 2×2×2 mesh, with the ions' part from the harmonic modes at Γ. One soft mode can dominate that part in a cell.", "known_error": "These weren't themselves checked against measurements. In 356 oxide cells both constants were a median 2% above those of a method in VASP, whose static constant erred by about 25% against measured oxides. That one was 1.6 to 1.8 times too high for five of nine films with much La or Zr, and only 0.4 to 0.6 of the four highest measured constants, those of Nb₂O₅, SrTa₂O₆, LaLuO₃ and a bismuth borate.", "electronic_dielectric_constant": 3.38, "static_dielectric_constant": 12.6, "mean_born_charges_e": {"Hf": 4.73, "O": -2.15, "Si": 3.37, "Sr": 2.61}}, "run_times": ["r²SCAN+rVV10 relaxation, perturbation theory with a field and Allen–Feldman sums in our DFT code (97 atoms): 601 s on 16 vCPUs (AMD EPYC)."]}